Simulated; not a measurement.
{"formula": "NbCr2", "space_group": "Fd-3m", "property": "relaxed structure and ground state", "method": {"name": "rev-vdW-DF2", "program": "VASP 6.6.1", "in_general": "The crystal is relaxed with density functional theory in VASP, a plane-wave PAW code, using rev-vdW-DF2, a nonlocal van der Waals functional, with spin. DFT starts from a learned potential's guess (PET-MAD or PET-OMat) where that lies near the starting structure, and from the starting structure too where the guess goes far. A few collinear magnetic orders are tried wherever a moment survives, and the relaxation keeps the starting symmetry unless such an order lowers it. All this is at 0 K, for perfectly ordered crystals, without zero-point energy, spin–orbit coupling or a Hubbard U. VASP gives the energies, forces and stresses, and our own optimiser moves the atoms and the cell, with the stress corrected for the finite cutoff."}, "structure": {"origin_choice": 2, "cell": {"a": 6.906}, "sites": [["Nb", "8a", 0.125, 0.125, 0.125], ["Cr", "16d", 0.5, 0.5, 0.5]], "relaxed_in": "rev-vdW-DF2", "starting_structure": "a measured one from the Crystallography Open Database", "before_relaxation": {"space_group": "Fd-3m", "origin_choice": 2, "cell": {"a": 6.974}, "sites": [["Nb", "8a", 0.125, 0.125, 0.125], ["Cr", "16d", 0.5, 0.5, 0.5]]}}, "values": {"volume_Å3_per_atom": 13.72, "density_g_per_cm3": 7.94, "formation_energy_eV_per_atom": -0.028, "band_gap_eV": 0.0, "magnetic_order": "none"}, "measured": ["Measured at an unlisted temperature: a = 6.974 Å (Izvestiya Akademii Nauk SSSR, Neorganicheskie Materialy 1, 2205, 1965; COD 1524739). The relaxed volume is 2.9% smaller."], "notes_on_the_results": {"notes": ["Relaxed NbCr₂: space group Fd-3m, 6 atoms in the primitive cell, 13.72 Å³ per atom, 7.94 g/cm³", "Neighbours: Nb has 12 Cr at 2.86 Å and 4 Nb at 2.99 Å. Cr has 6 Cr at 2.44 Å and 6 Nb at 2.86 Å [icosahedron].", "Formation energy: −0.028 eV per atom, from bcc Nb (space group Im-3m) and antiferromagnetic bcc Cr (space group Im-3m).", "Magnetism: no moments. No lower state came from starting with parallel or opposed spins.", "Band gap (rev-vdW-DF2): none, so it is a metal. The density of states at the Fermi level, averaged over about 0.1 eV, is 1.23 per eV per atom."]}, "run_times": {"this_calculation": ["VASP, rev-vdW-DF2 single point, 17 runs: from 33 s (6 atoms, 432 k-points, light settings) to 7.8 min (12 atoms, 256 k-points, spin-polarised, light settings) on 16 vCPUs, summing to 43 min.", "The learned potential PET-OMat, finite-difference Hessian to precondition DFT's relaxation (6 atoms): 10 s on 4 vCPUs (AMD EPYC).", "VASP, rev-vdW-DF2 relaxation (6 atoms, 6×6×6 k-mesh, 2 steps): 80 s on 16 vCPUs (AMD EPYC).", "VASP, rev-vdW-DF2 single point with band energies (6 atoms, 8×8×8 k-mesh, bands at 68 k-points): 47 s on 16 vCPUs (AMD EPYC).", "Together these used 12 vCPU-hours."]}}